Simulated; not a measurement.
{"formula": "Tl2C2O4", "space_group": "P2_1/c", "property": "electronic permittivity and Born charges", "method": {"name": "HSE06 perturbation theory, with the ions held, on the structure from r²SCAN", "program": "dft", "known_error": "In our tests of HSE06 on 19 crystals without moments, the electronic permittivity was typically 2% from the measured one, and at worst 35% too low."}, "notes": ["The indices and the reflectance, at normal incidence, hold well below the gap and above the vibrations, and the polarisability is by Clausius and Mossotti's relation. A single permittivity is a mean over directions, and the single index and the reflectance follow from the mean electronic permittivity. The principal indices are listed lowest first, and the birefringence is their spread.", "Tensors have x along a and y in the plane of a and b, and a Born tensor is that of the atom at its site's listed position, with a row for each direction of the field. An element's sites are numbered in the structure's order.", "The structure's stability wasn't tested in HSE06.", "The values leave out spin–orbit coupling.", "The remaining notes are on the crystal's structure and ground state.", "The gap in r²SCAN is typically 20 to 30% too narrow, by our tests."], "caution": "Some of these results are doubtful; see the notes after them.", "values": {"electronic_permittivity": 3.7, "refractive_index": 1.92, "principal_refractive_indices": [1.796, 1.918, 2.045], "birefringence": 0.25, "reflectance_below_the_gap": 0.1, "electronic_polarisability_Å3_per_formula_unit": 14.6, "electronic_permittivity_tensor": [[4.09, 0, -0.28], [0, 3.68, 0], [-0.28, 0, 3.32]], "born_charges_e": [{"site": "Tl", "mean": 1.82, "tensor": [[1.88, -0.03, -0.14], [-0.11, 1.82, 0.21], [-0.09, 0.04, 1.76]]}, {"site": "C", "mean": 1.6, "tensor": [[2.67, 0.89, -0.49], [0.84, 1.52, -0.56], [-0.58, -0.62, 0.61]]}, {"site": "O1", "mean": -1.69, "tensor": [[-2.51, -0.07, 0.07], [-0.47, -1.41, 0.25], [0.36, 0.31, -1.15]]}, {"site": "O2", "mean": -1.73, "tensor": [[-2.05, -0.53, 0.57], [-0.09, -1.93, 0.34], [0.32, 0.47, -1.21]]}]}, "structure": {"cell": {"a": 6.712, "b": 5.791, "c": 6.705, "beta": 98.4}, "sites": [["Tl", "4e", 0.1882, 0.0584, 0.3194], ["C", "4e", 0.4305, 0.597, 0.4472], ["O", "4e", 0.2447, 0.5805, 0.4516], ["O", "4e", 0.4857, 0.2411, 0.6348]], "relaxed_in": "r²SCAN", "starting_structure": "a measured one from the Crystallography Open Database"}, "ground_state": {"method": "r²SCAN", "program": "dft", "energy_above_hull_meV_per_atom": 43, "magnetic_order": "none"}, "notes_on_the_results": {"notes": ["Those differ slightly, which adds to the error of any difference between the runs, and can by itself fail a check.", "The field's k-mesh was a little too coarse. So HSE06's response is corrected by two thirds of the change that r²SCAN shows from that mesh to a converged one, since HSE06's electronic permittivity changed by about that share in our tests. Uncorrected, the mean electronic permittivity is 3.62.", "Light that passes straight through the layers has indices of 1.838 and 1.918, which differ by 0.080."]}, "run_times": {"this_property": ["HSE06 single point (16 atoms, 12 k-points): 10 s on 16 vCPUs (AMD EPYC).", "HSE06 DFPT permittivity and Born charges with their ground state (16 atoms, 12 k-points): 5.7 min on 16 vCPUs (AMD EPYC).", "r²SCAN DFPT permittivity and Born charges with their ground state (16 atoms, 12 k-points): 32 s on 16 vCPUs (AMD EPYC).", "r²SCAN DFPT permittivity and Born charges with their ground state (16 atoms, 36 k-points, further k-points of its own for the field's response): 17 s on 16 vCPUs (AMD EPYC).", "Together these used 1.8 vCPU-hours."]}}